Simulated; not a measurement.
{"material": "amorphous SiO₂/largely crystalline HfO₂ with an oxide layer of 50% Gd and 50% Ge", "family": "dipole layers between amorphous silica and largely crystalline hafnia", "design": {"dopant": "Ge", "codopant": "Gd", "share": 50}, "added_cations_1e14_per_cm2": {"Gd": 3.63, "Ge": 3.63}, "method": "Learned potentials made this structure. NEP89 quenched the two films, and PET-MAD relaxed them, and then, with every mass set to 25 u, melted the middle of the stack at 5000 K, held it at 3200 K for 4.5 ps, cooled it to 1400 K in 9 ps and then to 100 K, and relaxed it. r²SCAN in VASP at 420 eV (PAW, Γ point, dipole correction) then relaxed it for up to 12 steps, towards 0.12 eV/Å. Atoms tagged 0 stayed where the potentials put them, and those tagged 2 moved as one body. A threshold shift is the vacuum step of a blank, which is the same stack with a layer of HfO₂, less this stack's. The learned potential is poor for open 4f shells, so it melted Y in place of Gd, and only the DFT relaxation tells the two apart. There Gd is trivalent, with its 4f electrons held in the core, so their levels are left out of the gap. Our DFT code has no PAW file of Eu, Gd or Yb with 4f in the core, so VASP calculated these cells. The undoped ones are our DFT code's.", "check_against_measurements": "This method missed its check: for six elements, differences between mean shifts were 0.32 V off, where 0.25 was allowed and predicting no change gives 0.44. That supports a large change's direction, and not its size. The other quantities are unchecked. Measured with Gd alone, in other stacks: about −0.35 V from a cap of unknown dose, though +0.11 V without the gate's silicon overlayer (Caraveo-Frescas et al., Applied Physics Letters, 2012). No measured shift was compared for Ge.", "limits": "There is no silicon channel, gate metal or fixed charge, and the layer was put at the interface by hand. The potentials have no explicit long-range electrostatics. PET-MAD's energies favour large dipoles more than r²SCAN's do, so it probably exaggerates differences between layers. The slab's free faces can set its gap. The melt's height is fixed by an assumed volume for each oxide, which the added thickness mostly repeats.", "note": "This is one small glass. Its step scatters from glass to glass by 0.6 to 1.2 V, depending on the layer, so only the mean of many is a prediction. A state's shares are of its weight inside VASP's PAW spheres, and another division would give other shares.", "zero_of_the_shifts": "The blank only adds HfO₂ to HfO₂, which should shift nothing, yet its vacuum step lies 0.26 ± 0.05 V from that of the stack with no layer, for an unknown cause. So the zero of these shifts is unsure by about that much, and those from the blank were mostly more negative than the measured ones.", "threshold_shift_of_all_cells_V": {"mean": -0.28, "standard_error": 0.069, "cells": 125, "mean_from_the_stack_with_no_layer": -0.024}, "r2SCAN": {"vacuum_step_hafnia_less_silica_eV": -1.554, "slab_gap_eV": 4.159, "highest_filled_state_shares": {"O": 0.93, "Si": 0.01, "Hf": 0.01, "Ge": 0.0, "Gd": 0.05}, "lowest_empty_state_shares": {"O": 0.14, "Si": 0.0, "Hf": 0.81, "Ge": 0.01, "Gd": 0.04}, "threshold_shift_V": -0.038, "largest_force_left_eV_per_angstrom": 0.108, "dopants": {"Gd": {"effective_coordination_number": 4.69, "oxygen_bond_angstrom": 2.248, "share_of_its_oxygens_on_Si": 0.27, "share_of_its_oxygens_on_Hf": 0.53}, "Ge": {"effective_coordination_number": 3.97, "oxygen_bond_angstrom": 1.751, "share_of_its_oxygens_on_Si": 0.43, "share_of_its_oxygens_on_Hf": 0.21}}, "Si_O_Si_bridges": 42, "oxygens_on_one_Si": 12, "O_O_bonds": 0}, "structure_from_the_learned_potentials": {"cell_angstrom": [10.5, 10.5, 29.0], "elements": "O O O Si O Si O Si O O O Si Si O Si O Si O O Si O O O Si Si O O O Si Si O Si O Si O Si O Si O Si O O Si O Si O O O O Si O O O O O O O O O O Si O Si O Si O O O O O Si O O O O O Hf O Hf Hf Hf Hf O O O O Hf O O Hf O O Hf O O Hf O O Hf O O O Hf O O O O Hf O Hf Hf O O O Hf O Hf O Hf O Hf O O Hf O O O O O O O O O O Hf Hf O Hf O Hf O O Hf O Ge Gd O Ge O O O O O O O Gd O O O Ge O O Gd O Ge Gd", "tags": "0001011001011100000101101101110001101010100110110100101011000011010100011111211122112121222222122211211121212212221112121112222121121121221221121111111111111111111111", "positions_angstrom": [[5.747, 2.725, 7.565], [1.735, 3.892, 5.597], [0.318, 4.396, 7.743], [6.187, 3.162, 9.066], [6.294, 5.914, 7.425], [5.806, 2.83, 14.376], [2.268, 4.136, 9.576], [0.259, 4.372, 6.116], [9.318, 0.576, 5.335], [8.844, 5.874, 14.426], [5.131, 6.697, 5.329], [9.547, 9.593, 10.426], [0.834, 4.804, 9.264], [0.444, 0.915, 14.894], [8.843, 1.992, 5.995], [10.344, 5.91, 5.712], [7.461, 5.685, 8.527], [9.013, 8.357, 5.975], [1.593, 8.544, 7.699], [6.69, 9.588, 12.812], [6.5, 4.325, 5.374], [5.578, 8.846, 9.706], [3.339, 2.119, 10.842], [5.953, 2.95, 5.976], [1.481, 7.972, 9.202], [5.162, 9.746, 13.286], [3.918, 0.04, 8.562], [0.887, 5.612, 15.38], [10.1, 4.85, 14.786], [4.198, 8.938, 8.906], [9.634, 3.344, 5.505], [9.035, 6.769, 6.177], [1.346, 0.962, 8.367], [3.53, 3.702, 10.486], [6.116, 2.485, 12.813], [6.416, 5.857, 5.796], [0.354, 8.754, 9.968], [2.049, 9.017, 6.216], [6.613, 2.069, 10.166], [10.226, 0.905, 8.398], [7.089, 6.578, 9.824], [4.352, 7.884, 7.668], [3.193, 3.701, 6.325], [1.122, 6.403, 9.256], [6.94, 8.142, 10.268], [0.735, 9.336, 5.359], [2.978, 8.323, 9.867], [6.778, 8.245, 11.869], [9.304, 1.963, 7.564], [7.174, 1.941, 11.693], [8.743, 6.346, 7.749], [9.842, 10.011, 7.671], [0.678, 2.201, 11.801], [4.4, 3.028, 5.412], [8.577, 2.773, 11.83], [3.531, 5.275, 6.806], [4.902, 3.942, 9.661], [3.601, 4.65, 11.797], [7.236, 1.981, 5.66], [2.794, 10.474, 6.324], [9.833, 9.723, 6.071], [7.792, 6.409, 5.221], [10.092, 3.384, 11.858], [10.297, 4.082, 13.341], [3.943, 6.858, 6.432], [10.34, 4.354, 10.518], [7.516, 4.09, 8.844], [8.215, 8.959, 9.733], [2.828, 7.73, 5.618], [3.059, 2.506, 7.447], [2.815, 0.906, 7.676], [5.786, 8.881, 16.169], [9.242, 8.178, 20.108], [7.865, 7.941, 17.824], [0.843, 5.483, 18.36], [1.876, 3.104, 15.631], [0.484, 5.694, 23.348], [0.63, 2.932, 18.043], [4.972, 7.025, 16.869], [7.551, 1.919, 19.632], [2.235, 8.359, 22.243], [7.483, 5.695, 23.348], [3.612, 3.25, 17.924], [1.924, 8.632, 14.358], [7.485, 6.947, 21.765], [10.387, 0.545, 18.261], [9.234, 8.358, 22.246], [2.551, 0.47, 19.598], [7.482, 4.223, 21.96], [5.731, 3.108, 22.25], [0.483, 9.474, 21.96], [9.232, 4.547, 23.775], [7.485, 0.443, 23.354], [7.482, 1.697, 21.773], [7.863, 0.066, 19.426], [0.484, 0.442, 23.355], [5.738, 9.796, 23.776], [2.234, 4.545, 23.778], [9.157, 9.463, 18.39], [8.804, 5.687, 19.322], [7.486, 9.476, 21.957], [5.824, 6.238, 18.424], [9.531, 4.184, 18.26], [3.003, 0.399, 16.036], [5.728, 1.739, 23.727], [3.743, 8.527, 17.661], [2.232, 6.987, 23.716], [2.184, 4.323, 17.108], [5.733, 6.99, 23.718], [3.982, 5.695, 23.346], [0.818, 1.646, 19.658], [3.98, 4.222, 21.958], [9.232, 9.794, 23.779], [9.235, 1.737, 23.727], [0.48, 7.064, 19.589], [9.378, 2.847, 20.081], [4.879, 0.113, 16.482], [2.231, 1.735, 23.729], [7.253, 7.05, 19.515], [5.731, 4.549, 23.772], [3.836, 9.239, 19.471], [5.766, 2.77, 20.079], [1.941, 10.189, 12.048], [2.231, 3.105, 22.253], [0.483, 6.946, 21.763], [3.984, 6.948, 21.763], [2.236, 9.793, 23.774], [8.41, 10.23, 16.616], [9.236, 6.988, 23.72], [0.365, 8.26, 18.049], [4.88, 0.48, 18.481], [0.483, 1.695, 21.771], [8.115, 2.747, 17.883], [6.584, 6.557, 15.571], [9.232, 3.107, 22.252], [3.948, 2.105, 19.471], [3.98, 1.696, 21.771], [5.736, 8.359, 22.244], [5.655, 8.422, 20.086], [3.986, 0.442, 23.354], [3.988, 9.475, 21.96], [9.606, 3.964, 16.104], [7.9, 8.398, 15.738], [0.484, 4.222, 21.961], [2.116, 1.515, 15.025], [3.407, 8.657, 12.808], [9.871, 8.238, 15.441], [4.52, 5.205, 13.176], [3.259, 6.019, 16.677], [7.249, 0.365, 11.966], [6.285, 5.446, 12.928], [2.231, 2.997, 20.179], [7.113, 3.666, 14.948], [2.207, 8.123, 20.096], [9.509, 9.454, 11.986], [1.423, 7.569, 16.13], [3.869, 6.703, 13.652], [4.572, 3.917, 14.406], [2.962, 1.728, 13.527], [7.182, 5.347, 14.427], [9.715, 0.656, 9.908], [7.722, 9.36, 14.042], [9.557, 1.63, 16.47], [5.622, 1.578, 15.382], [2.213, 1.386, 11.972], [0.041, 9.541, 13.752]]}, "structure_after_r2SCAN": {"cell_angstrom": [10.5, 10.5, 29.0], "elements": "O O O Si O Si O Si O O O Si Si O Si O Si O O Si O O O Si Si O O O Si Si O Si O Si O Si O Si O Si O O Si O Si O O O O Si O O O O O O O O O O Si O Si O Si O O O O O Si O O O O O Hf O Hf Hf Hf Hf O O O O Hf O O Hf O O Hf O O Hf O O Hf O O O Hf O O O O Hf O Hf Hf O O O Hf O Hf O Hf O Hf O O Hf O O O O O O O O O O Hf Hf O Hf O Hf O O Hf O Ge Gd O Ge O O O O O O O Gd O O O Ge O O Gd O Ge Gd", "tags": "0001011001011100000101101101110001101010100110110100101011000011010100011111211122112121222222122211211121212212221112121112222121121121221221121111111111111111111111", "positions_angstrom": [[5.747, 2.725, 7.565], [1.735, 3.892, 5.597], [0.318, 4.396, 7.743], [6.15, 3.223, 9.047], [6.294, 5.914, 7.425], [5.864, 3.069, 14.37], [2.237, 4.195, 9.559], [0.259, 4.372, 6.116], [9.318, 0.576, 5.335], [8.866, 6.185, 14.108], [5.131, 6.697, 5.329], [9.531, 9.594, 10.399], [0.811, 4.86, 9.24], [0.427, 1.253, 14.748], [8.843, 1.992, 5.995], [10.344, 5.91, 5.712], [7.461, 5.685, 8.527], [9.013, 8.357, 5.975], [1.593, 8.544, 7.699], [6.679, 9.732, 12.713], [6.5, 4.325, 5.374], [5.582, 8.844, 9.695], [3.359, 2.193, 10.733], [5.953, 2.95, 5.976], [1.484, 8.003, 9.203], [5.139, 9.907, 13.134], [3.918, 0.04, 8.562], [0.994, 5.965, 15.1], [10.144, 5.246, 14.593], [4.209, 8.944, 8.895], [9.634, 3.344, 5.505], [9.035, 6.769, 6.177], [1.346, 0.962, 8.367], [3.529, 3.789, 10.425], [6.153, 2.623, 12.832], [6.416, 5.857, 5.796], [0.373, 8.798, 9.968], [2.049, 9.017, 6.216], [6.523, 2.166, 10.184], [10.226, 0.905, 8.398], [7.091, 6.583, 9.828], [4.352, 7.884, 7.668], [3.193, 3.701, 6.325], [1.116, 6.448, 9.232], [6.952, 8.152, 10.254], [0.735, 9.336, 5.359], [2.983, 8.35, 9.872], [6.802, 8.339, 11.847], [9.304, 1.963, 7.564], [7.157, 2.068, 11.674], [8.743, 6.346, 7.749], [9.842, 10.011, 7.671], [0.662, 2.362, 11.73], [4.4, 3.028, 5.412], [8.566, 2.889, 11.797], [3.531, 5.275, 6.806], [4.876, 4.066, 9.574], [3.601, 4.686, 11.766], [7.236, 1.981, 5.66], [2.794, 10.474, 6.324], [9.833, 9.723, 6.071], [7.792, 6.409, 5.221], [10.067, 3.532, 11.812], [10.294, 4.26, 13.274], [3.943, 6.858, 6.432], [10.283, 4.481, 10.471], [7.516, 4.09, 8.844], [8.219, 8.952, 9.67], [2.828, 7.73, 5.618], [3.059, 2.506, 7.447], [2.815, 0.906, 7.676], [5.821, 9.218, 16.054], [9.248, 8.82, 19.964], [7.876, 8.509, 17.741], [0.893, 6.114, 18.081], [1.777, 3.404, 15.548], [0.498, 6.309, 23.168], [0.662, 3.55, 17.941], [5.04, 7.41, 16.79], [7.567, 2.542, 19.464], [2.249, 8.974, 22.063], [7.497, 6.31, 23.168], [3.607, 3.694, 17.718], [1.959, 8.945, 14.282], [7.499, 7.562, 21.584], [10.384, 1.155, 18.14], [9.247, 8.973, 22.066], [2.533, 1.039, 19.463], [7.496, 4.838, 21.78], [5.745, 3.722, 22.07], [0.497, 10.088, 21.78], [9.246, 5.162, 23.595], [7.499, 1.058, 23.174], [7.495, 2.312, 21.592], [7.838, 0.701, 19.182], [0.498, 1.057, 23.174], [5.752, 10.41, 23.596], [2.248, 5.16, 23.598], [9.173, 10.066, 18.233], [8.976, 6.352, 19.202], [7.5, 10.091, 21.777], [5.923, 6.702, 18.358], [9.576, 4.778, 18.124], [2.989, 0.756, 15.96], [5.742, 2.354, 23.547], [3.829, 8.984, 17.558], [2.246, 7.602, 23.536], [2.185, 4.753, 16.902], [5.747, 7.605, 23.538], [3.996, 6.31, 23.166], [0.849, 2.236, 19.515], [3.994, 4.837, 21.778], [9.245, 10.409, 23.598], [9.249, 2.352, 23.547], [0.43, 7.625, 19.413], [9.393, 3.472, 19.932], [4.839, 0.399, 16.435], [2.245, 2.35, 23.549], [7.292, 7.628, 19.41], [5.745, 5.164, 23.592], [3.833, 9.765, 19.352], [5.766, 3.338, 19.901], [1.863, 10.376, 11.945], [2.245, 3.72, 22.073], [0.497, 7.561, 21.583], [3.998, 7.562, 21.583], [2.25, 10.408, 23.594], [8.536, 10.662, 16.398], [9.25, 7.603, 23.54], [0.354, 8.854, 17.92], [4.842, 0.941, 18.377], [0.497, 2.31, 21.591], [8.144, 3.374, 17.752], [6.675, 6.861, 15.516], [9.245, 3.722, 22.072], [3.958, 2.633, 19.306], [3.994, 2.311, 21.591], [5.75, 8.974, 22.064], [5.682, 8.973, 19.936], [4.0, 1.057, 23.174], [4.002, 10.09, 21.78], [9.627, 4.543, 16.005], [7.933, 8.774, 15.674], [0.497, 4.837, 21.781], [2.096, 1.832, 14.915], [3.37, 8.813, 12.645], [9.86, 8.465, 15.361], [4.474, 5.351, 13.131], [3.345, 6.417, 16.558], [7.266, 0.486, 11.862], [6.23, 5.652, 12.871], [2.27, 3.573, 20.015], [7.17, 3.956, 14.877], [2.191, 8.714, 19.941], [9.452, 9.398, 11.948], [1.444, 7.913, 16.084], [3.772, 6.847, 13.519], [4.586, 4.102, 14.401], [2.964, 1.965, 13.419], [7.215, 5.65, 14.321], [9.702, 0.664, 9.903], [7.694, 9.623, 13.964], [9.583, 2.192, 16.276], [5.691, 1.836, 15.398], [2.203, 1.555, 11.887], [0.024, 9.815, 13.678]]}, "run_times": ["melt and quench of 2 cells with the learned potential PET-MAD, 64 runs (166 atoms): 2,104 to 4,694 s each on 4 vCPUs (AMD EPYC, Intel Xeon).", "r²SCAN relaxation in VASP, 128 runs (166 atoms): 551 to 18,823 s each on 16 vCPUs (AMD EPYC, Intel Xeon).", "HSE06 single point in VASP, 4 runs (166 atoms): 1,430 to 2,333 s each on 16 vCPUs (AMD EPYC, Intel Xeon)."]}